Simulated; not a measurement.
{"formula": "C8H32N4O16P4", "space_group": "P-1", "property": "effective masses", "method": {"name": "r²SCAN+rVV10 without spin–orbit coupling or phonons, as the bare bands' conductivity masses, averaged over each edge's carriers at 300 K", "program": "The DFT code and BoltzTraP2 26.3.1"}, "notes": ["A carrier's mass is the harmonic mean over directions.", "The distance to the next band is the least at one k-point, among the states within 0.1 eV of the edge.", "A density-of-states mass gives the effective density of states at 300 K, and can lie under the conductivity mass where a band isn't parabolic.", "Values are capped at 50 mₑ. A heavier mass is only rough, and the interpolation's noise can make it far too light.", "Coordinates of k are in the reciprocal axes of the conventional cell.", "The remaining notes are on the crystal's structure and ground state.", "In a crystal of molecules, the gap in r²SCAN+rVV10 was typically 35 to 45% narrower than by G₀W₀ in our tests."], "caution": "Some of these results are doubtful; see the notes after them.", "values": {"electron_mass_mₑ": 0.81, "electron_masses_by_direction_mₑ": {"at 11° from [111]": 0.64, "at 23° from the normal to the ac plane": 0.81, "at 18° from [10−1]": 1.1}, "electron_density_of_states_mass_mₑ": 0.82, "effective_density_of_conduction_states_at_300_K_per_cm3": 1.9e+19, "conduction_bottom_at": "Γ", "distance_to_the_next_conduction_band_eV": 0.9, "hole_mass_mₑ": 15, "hole_masses_by_direction_mₑ": {"along [10−1]": 6.6, "at 20° from [101]": 26, "at 8° from the normal to the ac plane": "over 50"}, "hole_density_of_states_mass_mₑ": 12, "effective_density_of_valence_states_at_300_K_per_cm3": 9.9e+20, "valence_top_at": "zone-boundary point k = (0.5, 0, 0.5)", "distance_to_the_next_valence_band_eV": 0.0}, "structure": {"cell": {"a": 7.387, "b": 7.836, "c": 10.155, "alpha": 81.69, "beta": 86.05, "gamma": 68.57}, "sites": [["C", "2i", 0.0432, 0.4285, 0.1381], ["C", "2i", 0.1428, 0.8149, 0.5119], ["C", "2i", 0.1688, 0.5166, 0.0518], ["C", "2i", 0.1964, 0.981, 0.5219], ["H", "2i", -0.0107, 0.0856, 0.6706], ["H", "2i", -0.1062, 0.2439, 0.3905], ["H", "2i", 0.0559, 0.2396, 0.0083], ["H", "2i", 0.0719, 0.469, 0.8114], ["H", "2i", 0.1325, 0.3201, 0.211], ["H", "2i", 0.2639, 0.7097, 0.469], ["H", "2i", 0.137, 0.7173, 0.8871], ["H", "2i", 0.0776, 0.2412, 0.5781], ["H", "2i", 0.2292, 0.586, 0.1122], ["H", "2i", 0.3176, 0.9424, 0.5887], ["H", "2i", 0.2874, 0.4142, 1.0036], ["H", "2i", 0.235, 1.0386, 0.4245], ["H", "2i", 0.2742, 0.3872, 0.485], ["H", "2i", 0.3147, 0.3273, 0.6354], ["H", "2i", 0.424, 0.5345, 0.3147], ["H", "2i", 0.4962, 0.3327, 0.2857], ["P", "2i", 0.358, 0.8968, 0.1785], ["P", "2i", 0.3457, 0.9373, 0.8854], ["O", "2i", 0.1453, 0.9866, 0.2005], ["O", "2i", 0.2055, 0.1284, 0.8889], ["O", "2i", 0.2088, 0.373, 0.5713], ["O", "2i", 0.3052, 0.8052, 0.8102], ["O", "2i", 0.3958, 0.4204, 0.3355], ["O", "2i", 0.4033, 0.8299, 0.0332], ["O", "2i", 0.4727, 0.7357, 0.2733], ["O", "2i", 0.4452, 0.0596, 0.1701], ["N", "2i", 0.05, 0.656, 0.9457], ["N", "2i", 0.0293, 0.1302, 0.5748]], "relaxed_in": "r²SCAN+rVV10", "starting_structure": "a measured one from the Crystallography Open Database"}, "ground_state": {"method": "r²SCAN+rVV10", "program": "dft", "energy_above_hull_meV_per_atom": 93, "magnetic_order": "none"}, "notes_on_the_results": {"notes": ["Holes, whose edge lies at the zone-boundary point k = (0.5, 0, 0.5): 6.56 mₑ along [10−1], 25.8 at 20° from [101] and 98 at 8° from the normal to the ac plane, with a harmonic mean of 14.9. Their density-of-states mass, with all bands and valleys, is 11.6 mₑ. At the edge's own wavevector, the next band lies 0.14 eV lower. Among the states within 0.1 eV of the edge, that vertical distance falls to zero.", "The remaining notes are on the crystal's structure and ground state.", "The crystal's relaxation moved far from the starting structure.", "Its volume ends 7% smaller than in the measured structure from which it began. The calculation leaves out thermal and zero-point expansion."], "on_the_method": {"known_error": "We have no test on crystals of molecules or on bands as narrow as its holes', whose masses depend strongly on the functional, and whose real carriers often hop as small polarons."}}, "run_times": {"this_property": ["r²SCAN+rVV10 single point with band energies, 5 runs (64 atoms, 18 k-points): from 16 s (bands at 51 k-points) to 54 s (bands at 320 k-points) on 16 vCPUs, summing to 3.0 min.", "BoltzTraP2, band interpolation and Boltzmann transport (64 atoms, 10 bands, 584 irreducible k-points): 7 s on 4 vCPUs (AMD EPYC).", "Together these used 49 vCPU-minutes."]}}